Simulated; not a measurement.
{"formula": "Zn5TeSe4", "space_group": "I-4m2", "property": "Seebeck coefficient against doping and temperature", "of": {"carriers": "electrons"}, "method": {"name": "Boltzmann equation at a constant relaxation time, on r²SCAN's bands with spin–orbit coupling", "program": "The DFT code and BoltzTraP2 26.3.1", "known_error": "In our only tests with gaps over 1 eV in r²SCAN, on three oxides and TiCoSb, whose gaps reach 2.2 eV, it fell short of all 14 measured coefficients, typically by a third. Our checks add no k-points between the lines that a note describes, so a value can occasionally be off by several times what they show, above all where many bands cross near an edge, as in a supercell."}, "notes": ["Each mass is that of one parabolic band with as many electrons and the same conductivity or Seebeck coefficient.", "The values without an axis are for grains of all orientations side by side.", "While one sign of carrier conducts, the coefficient depends on how the relaxation time changes with energy, and not on its length. The second set of values has scattering in proportion to the density of states, which in doped crystals missed measurements by more, nearly always falling short, and sometimes had the wrong sign.", "The highest power factor is sought among the dopings of 10¹⁷ to 10²¹ per cm³ that give the coefficient the carriers' own sign, and leave the Fermi level within 0.5 eV of the gap.", "Doping only moves the Fermi level in the static crystal's bands, which is crude at 10²¹ per cm³. Phonon drag and polarons are left out, and whether the crystal can be so doped or so heated isn't calculated.", "The remaining notes are on the crystal's structure and ground state.", "The gap in r²SCAN is typically 20 to 30% too narrow, by our tests.", "With spin–orbit coupling a gap in r²SCAN is usually too narrow, so it needn't be nearer the real one than the gap without."], "caution": "Some of these results are doubtful; see the notes after them.", "values": {"net_doping_per_cm3": [1e+18, 1e+19, 1e+20, 1e+21], "seebeck_coefficient_microvolt_per_K": {"300 K": [-230, -80, -22, null], "600 K": [-320, -143, -44, null], "900 K": [-376, -191, -67, null]}, "seebeck_coefficient_with_scattering_by_density_of_states_microvolt_per_K": {"300 K": [-183, -46, -4, null], "600 K": [-265, -94, -9, null], "900 K": [-316, -133, -17, null]}, "seebeck_coefficient_by_axis_microvolt_per_K": {"a": {"300 K": [-230, -80, -22, null], "600 K": [-320, -143, -45, null], "900 K": [-376, -191, -67, null]}, "c": {"300 K": [-232, -80, -21, null], "600 K": [-320, -143, -43, null], "900 K": [-377, -191, -66, null]}}, "conductivity_over_relaxation_time_1e18_per_ohm_m_s": {"300 K": [0.21, 1.9, 13, null], "600 K": [0.2, 1.8, 13, null], "900 K": [0.18, 1.7, 13, null]}, "conductivity_over_relaxation_time_by_axis_1e18_per_ohm_m_s": {"a": {"300 K": [0.21, 1.9, 13, null], "600 K": [0.2, 1.8, 13, null], "900 K": [0.18, 1.7, 13, null]}, "c": {"300 K": [0.21, 2.0, 13, null], "600 K": [0.2, 1.9, 13, null], "900 K": [0.18, 1.7, 13, null]}}, "undoped_seebeck_coefficient_microvolt_per_K": {"900 K": -563}, "undoped_seebeck_coefficient_with_scattering_by_density_of_states_microvolt_per_K": {"900 K": -775}, "undoped_seebeck_coefficient_by_axis_microvolt_per_K": {"a": {"900 K": -458}, "c": {"900 K": -814}}, "undoped_conductivity_over_relaxation_time_1e18_per_ohm_m_s": {"900 K": 0.00084}, "undoped_conductivity_over_relaxation_time_by_axis_1e18_per_ohm_m_s": {"a": {"900 K": 0.00089}, "c": {"900 K": 0.00074}}, "undoped_carriers_of_each_sign_per_cm3": {"900 K": 3900000000000000.0}, "fermi_level_above_the_conduction_band_bottom_eV": {"300 K": [0.0, 0.12, 0.48, null], "600 K": [-0.06, 0.1, 0.47, null], "900 K": [-0.14, 0.07, 0.45, null]}, "conductivity_mass_in_electron_masses": {"300 K": [0.13, 0.15, 0.21, null], "600 K": [0.14, 0.15, 0.22, null], "900 K": [0.16, 0.16, 0.22, null]}, "seebeck_mass_in_electron_masses": {"300 K": [0.12, 0.13, 0.16, null], "600 K": [0.13, 0.13, 0.16, null], "900 K": [0.13, 0.14, 0.16, null]}, "highest_power_factor_over_relaxation_time_1e10_W_per_m_K2_s": {"300 K": 1.4, "600 K": 3.8, "900 K": 6.8}, "doping_at_that_power_factor_per_cm3": {"300 K": 4e+18, "600 K": 1e+19, "900 K": 2e+19}, "seebeck_coefficient_at_that_power_factor_microvolt_per_K": {"300 K": -133, "600 K": -136, "900 K": -135}, "gap_of_these_bands_eV": 1.37}, "structure": {"cell": {"a": 4.078, "c": 28.681}, "sites": [["Zn", "2a", 0, 0, 0], ["Zn", "4e", 0, 0, 0.1937], ["Zn", "4e", 0, 0, 0.4033], ["Te", "2c", 0, 0.5, 0.25], ["Se", "4f", 0, 0.5, 0.0483], ["Se", "4f", 0, 0.5, 0.6451]], "relaxed_in": "r²SCAN", "starting_structure": "a calculated one from the Materials Project"}, "ground_state": {"method": "r²SCAN", "program": "dft", "energy_above_hull_meV_per_atom": 15, "magnetic_order": "none"}, "notes_on_the_results": {"notes": ["The bands have a gap of 1.37 eV, against a gap of 1.58 eV without spin–orbit coupling.", "The sums count the calculated bands' states within 1.2 eV of the band edges, with BoltzTraP2's limit on the Fermi function's argument (fd._FD_XMAX) set to 60. For the second set, our script finds the mean squared velocity at each energy in bins of 0.005 meV, on up to eight randomly shifted k-meshes.", "BoltzTraP2 interpolated the bands from 212 k-points that symmetry leaves distinct, and misses further points near the edges by about 1 meV. The crystal's lattice planes lie up to 14.3 Å apart, so each k-point near a band edge was put on a line of 12 across the zone, at right angles to those planes. As a check, the sums were repeated with lines of half as many, and with a Fourier series that is smoother from one line to the next, each time with other random shifts. That changes the given tables of Seebeck coefficients and conductivities by 5% or less, with a coefficient's size taken as at least 86 μV/K and at most 500.", "The undoped values hang on the gap, and the coefficient above all on the assumption that electrons and holes have the same relaxation time. At 900 K they hold only for a perfect crystal, since a real one's defects can outnumber so few carriers. At 300 and 600 K so few carriers cross the gap that they aren't given.", "A null Seebeck coefficient at one doping is where the Fermi level would lie over 0.5 eV beyond the gap, which wasn't calculated."]}, "run_times": {"this_property": ["r²SCAN+SOC single point with band energies, 3 runs (10 atoms, 49 k-points): from 14 s (bands at 13 k-points) to 25 s (bands at 78 k-points) on 16 vCPUs (AMD EPYC), summing to 60 s.", "r²SCAN+SOC single point with band energies (10 atoms, 49 k-points, bands at 121 k-points): 3.5 min on 4 vCPUs (Intel Xeon).", "BoltzTraP2, band interpolation and Boltzmann transport, 3 runs (10 atoms, 14 bands): from 13 s (134 irreducible k-points) to 15 s (212 irreducible k-points) on 4 vCPUs (AMD EPYC), summing to 41 s.", "Together these used 33 vCPU-minutes."]}}